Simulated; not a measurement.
{"material": "TaRu on InP(001)", "family": "metallic compounds on III–V and II–VI semiconductors", "design": {"semiconductor": "InP", "face": "(001)", "contact": "TaRu"}, "name": "TaRu on InP(001)", "semiconductor": "InP", "semiconductor_face": "(001)", "contact": "TaRu", "contact_structure": "relaxed from COD 1523017", "contact_space_group": "P4/mmm", "spin": "none, so any magnetic order is left out", "terminating_element": null, "segregated_element": null, "method": "Periodic cells of alternating semiconductor and contact, each with two interfaces and its own orientation of the contact, which takes the strain. The learned potential PET-MAD chose each cell's endings and arrangement. Our DFT code then relaxed all but the semiconductor's middle in r²SCAN (PAW, 480 eV). A barrier joins r²SCAN's Fermi level to the bulk's HSE06 band edges through the electrostatic potential in that middle, with spin–orbit coupling in the valence edge. It and the interface energy are means of the cell's two interfaces. The interface energy is against the bulk semiconductor and the strained contact, whose strain energy is the learned potential's, at the chemical potentials given, which are in the middle of any range that is left free, and against the pure element for any added atoms. That with no reservoir has each cell at the potentials that favour it least, of those that the two crystals allow. A relaxation has settled once its forces are under 0.12 eV/Å and the next step promises under 0.03 eV, or once they are under 0.35 eV/Å and two steps have gained under 0.03 eV.", "check_against_measurements": {"summary": "This method failed its comparison with measurements on such contacts. Against 47 published barriers of cleanly laid contacts on III–V crystals, nearly all pure metals and two on an antimony-covered face, it was 0.30 eV off (root mean square), and 0.19 eV too low on average. The difference between two contacts on one crystal was 0.22 eV off, which is worse than the 0.17 eV of predicting none, though the difference between two semiconductors under one metal did beat that. These compounds, the ordered alloys and interface energies are unchecked. So these values are this method's, and aren't known to be a real contact's.", "properties": {}}, "notes": ["every interface is clean and at 0 K; the search lets the outer 3 to 4 Å of each crystal mix, which for a reactive metal can take up most or all of the contact, as that may be only 11 Å thick", "the search is short and can miss the lowest arrangement, and the barriers have no image lowering or band bending", "the k-mesh is shifted to leave out the zone's centre, so states at a band's very edge aren't sampled; a negative barrier means that the Fermi level lies in the band, and its size is rough", "VASP supplied the band edges' small steps from the k-mesh to the true extrema, and the spin–orbit shift"], "caution": "Some of these results are doubtful; see the notes after them.", "electron_barrier_eV": 0.28, "hole_barrier_eV": 1.05, "hse06_band_gap_eV": 1.34, "interface_energy_J_per_m2": 0.28, "interface_energy_with_no_reservoir_J_per_m2": 0.78, "values_are": "means over the cells", "cells_without_a_result": 0, "barrier_standard_error_eV": 0.11, "barrier_standard_error_is": "from these cells' scatter", "chemical_potentials_against_the_elements_eV": {"In": -0.38, "P": -0.38, "Ta": -0.35, "Ru": -0.35}, "cells": [{"contact_face": "(001)", "contact_strains_percent": [-3.1, -3.1], "area_angstrom2": 69.7, "formula": "In32P36Ru40Ta32", "electron_barrier_eV": -0.01, "hole_barrier_eV": 1.35, "interface_energy_J_per_m2": 0.26, "k_mesh": [4, 4, 1], "largest_force_eV_per_angstrom": 0.065, "relaxation_settled": true, "thickest_mixed_layer_angstrom": 0.0, "contact_atoms": 72, "contact_atoms_over_3.6_angstrom_from_the_semiconductors": 48, "structure_from_the_learned_potential": {"lattice_angstrom": [[8.349, 0.0, 0.0], [0.0, 8.349, 0.0], [-2.105, -2.043, 40.356]], "species": ["Ta", "Ta", "Ta", "Ta", "Ta", "Ta", "Ta", "Ta", "Ru", "Ru", "Ru", "Ru", "Ru", "Ru", "Ru", "Ru", "P", "P", "P", "P", "In", "In", "In", "In", "P", "P", "P", "P", "In", "In", "In", "In", "P", "P", "P", "P", "In", "In", "In", "In", "P", "P", "P", "P", "In", "In", "In", "In", "P", "P", "P", "P", "In", "In", "In", "In", "P", "P", "P", "P", "In", "In", "In", "In", "P", "P", "P", "P", "In", "In", "In", "In", "P", "P", "P", "P", "In", "In", "In", "In", "P", "P", "P", "P", "Ru", "Ru", "Ru", "Ru", "Ru", "Ru", "Ru", "Ru", "Ta", "Ta", "Ta", "Ta", "Ta", "Ta", "Ta", "Ta", "Ru", "Ru", "Ru", "Ru", "Ru", "Ru", "Ru", "Ru", "Ta", "Ta", "Ta", "Ta", "Ta", "Ta", "Ta", "Ta", "Ru", "Ru", "Ru", "Ru", "Ru", "Ru", "Ru", "Ru", "Ta", "Ta", "Ta", "Ta", "Ta", "Ta", "Ta", "Ta", "Ru", "Ru", "Ru", "Ru", "Ru", "Ru", "Ru", "Ru"], "cartesian_positions_angstrom": [[4.054, 6.367, -14.977], [4.053, 1.894, -14.978], [8.482, 6.367, -14.977], [8.483, 1.893, -14.977], [2.094, 4.128, -14.789], [6.265, 4.13, -14.796], [2.094, 8.302, -14.832], [6.267, 8.306, -14.709], [4.176, 4.134, -13.26], [8.357, 4.134, -13.267], [2.093, 6.216, -13.031], [2.093, 2.058, -13.033], [6.267, 6.211, -13.193], [4.211, 8.309, -12.983], [6.267, 2.058, -13.19], [8.324, 8.309, -12.983], [4.196, 6.145, -12.059], [-0.012, 6.143, -12.06], [4.196, 2.121, -12.057], [-0.012, 2.121, -12.059], [2.089, 6.261, -10.3], [6.266, 6.262, -10.367], [2.089, 2.1, -10.298], [6.266, 2.096, -10.364], [2.086, 8.352, -8.85], [2.087, 4.179, -8.838], [6.262, 8.35, -8.909], [6.262, 4.178, -8.899], [4.191, 4.174, -7.379], [4.188, 8.35, -7.387], [-0.018, 4.174, -7.378], [-0.017, 8.35, -7.386], [4.18, 6.262, -5.92], [4.18, 2.085, -5.918], [-0.004, 6.262, -5.92], [-0.004, 2.085, -5.918], [6.262, 2.087, -4.428], [6.262, 6.262, -4.428], [2.087, 2.087, -4.428], [2.087, 6.262, -4.428], [6.262, 4.174, -2.952], [6.262, 0.0, -2.952], [2.087, 4.174, -2.952], [2.087, 0.0, -2.952], [0.0, 8.349, -1.476], [0.0, 4.174, -1.476], [4.174, 8.349, -1.476], [4.174, 4.174, -1.476], [0.0, 2.087, 0.0], [0.0, 6.262, 0.0], [4.174, 2.087, 0.0], [4.174, 6.262, 0.0], [2.087, 6.262, 1.476], [2.087, 2.087, 1.476], [6.262, 6.262, 1.476], [6.262, 2.087, 1.476], [2.087, 0.0, 2.952], [2.087, 4.174, 2.952], [6.262, 0.0, 2.952], [6.262, 4.174, 2.952], [4.174, 4.174, 4.428], [4.174, 8.349, 4.428], [0.0, 4.174, 4.428], [0.0, 0.0, 4.428], [4.175, 6.262, 5.927], [4.175, 2.087, 5.936], [0.0, 6.261, 5.902], [0.001, 2.086, 5.914], [6.274, 2.088, 7.392], [6.276, 6.262, 7.375], [2.076, 2.088, 7.391], [2.073, 6.262, 7.374], [6.305, -0.01, 8.874], [6.305, 4.183, 8.875], [2.056, 4.183, 8.873], [2.056, 8.339, 8.873], [4.18, 8.302, 10.253], [4.181, 4.214, 10.253], [0.008, 8.318, 10.408], [0.009, 4.199, 10.406], [4.154, 6.259, 12.047], [8.328, 6.26, 12.136], [4.154, 2.084, 11.928], [8.329, 2.086, 12.059], [6.217, 6.259, 13.27], [4.156, 8.369, 13.011], [4.156, 4.146, 13.01], [2.097, 6.258, 13.269], [6.223, 2.083, 13.008], [8.331, 8.364, 13.22], [2.091, 2.084, 13.009], [8.331, 4.153, 13.218], [6.112, 8.486, 14.77], [6.112, 4.028, 14.768], [2.201, 8.486, 14.77], [2.201, 4.029, 14.769], [4.158, 6.257, 14.98], [8.332, 6.256, 14.903], [8.332, 2.083, 14.964], [4.157, 2.083, 15.059], [2.06, 6.258, 16.476], [8.331, 4.176, 16.446], [2.053, 2.084, 16.848], [8.33, 8.339, 16.445], [6.252, 6.257, 16.475], [4.156, 4.186, 16.835], [6.261, 2.083, 16.846], [4.157, 8.33, 16.836], [8.332, 6.258, 18.428], [6.416, 4.337, 18.417], [8.332, 2.086, 18.41], [6.418, 8.181, 18.416], [4.16, 6.259, 18.403], [1.9, 4.338, 18.415], [4.159, 2.084, 18.41], [1.899, 8.181, 18.413], [2.079, 6.259, 20.383], [8.334, 4.163, 20.394], [2.066, 2.084, 19.972], [8.333, 8.358, 20.392], [6.239, 6.259, 20.387], [4.158, 4.178, 19.967], [6.251, 2.084, 19.975], [4.159, 8.338, 19.966], [8.336, 6.261, 21.949], [6.073, 4.009, 21.939], [8.336, 2.086, 21.947], [6.074, 8.514, 21.938], [4.16, 6.263, 21.939], [2.248, 4.009, 21.94], [4.161, 2.085, 21.938], [2.247, 8.514, 21.936], [2.081, 6.262, 23.52], [8.334, 4.167, 23.53], [2.066, 2.087, 23.887], [8.334, 8.355, 23.531], [6.24, 6.262, 23.52], [4.16, 4.188, 23.917], [6.254, 2.087, 23.888], [4.161, 8.337, 23.917]]}, "structure_relaxed_in_r2scan": {"lattice_angstrom": [[8.349, 0.0, 0.0], [0.0, 8.349, 0.0], [-2.101, -2.065, 40.316]], "species": ["Ta", "Ta", "Ta", "Ta", "Ta", "Ta", "Ta", "Ta", "Ru", "Ru", "Ru", "Ru", "Ru", "Ru", "Ru", "Ru", "P", "P", "P", "P", "In", "In", "In", "In", "P", "P", "P", "P", "In", "In", "In", "In", "P", "P", "P", "P", "In", "In", "In", "In", "P", "P", "P", "P", "In", "In", "In", "In", "P", "P", "P", "P", "In", "In", "In", "In", "P", "P", "P", "P", "In", "In", "In", "In", "P", "P", "P", "P", "In", "In", "In", "In", "P", "P", "P", "P", "In", "In", "In", "In", "P", "P", "P", "P", "Ru", "Ru", "Ru", "Ru", "Ru", "Ru", "Ru", "Ru", "Ta", "Ta", "Ta", "Ta", "Ta", "Ta", "Ta", "Ta", "Ru", "Ru", "Ru", "Ru", "Ru", "Ru", "Ru", "Ru", "Ta", "Ta", "Ta", "Ta", "Ta", "Ta", "Ta", "Ta", "Ru", "Ru", "Ru", "Ru", "Ru", "Ru", "Ru", "Ru", "Ta", "Ta", "Ta", "Ta", "Ta", "Ta", "Ta", "Ta", "Ru", "Ru", "Ru", "Ru", "Ru", "Ru", "Ru", "Ru"], "cartesian_positions_angstrom": [[4.126, 6.367, -15.046], [4.127, 1.93, -15.044], [8.401, 6.367, -15.046], [8.4, 1.93, -15.044], [2.089, 4.147, -14.776], [6.263, 4.149, -14.754], [2.089, 8.325, -14.743], [6.263, 8.324, -14.668], [4.169, 4.151, -13.223], [8.357, 4.151, -13.224], [2.089, 6.223, -13.071], [2.088, 2.081, -13.068], [6.263, 6.224, -13.09], [4.182, 8.325, -12.998], [6.263, 2.081, -13.088], [8.344, 8.325, -12.998], [4.175, 6.177, -12.093], [0.002, 6.177, -12.093], [4.175, 2.122, -12.091], [0.002, 2.122, -12.092], [2.088, 6.278, -10.348], [6.263, 6.264, -10.361], [2.088, 2.075, -10.345], [6.263, 2.087, -10.358], [2.088, 8.348, -8.86], [2.088, 4.176, -8.881], [6.262, 8.348, -8.88], [6.262, 4.174, -8.879], [4.174, 4.172, -7.394], [4.181, 8.346, -7.385], [0.002, 4.172, -7.394], [-0.006, 8.346, -7.385], [4.175, 6.258, -5.908], [4.175, 2.087, -5.909], [-0.0, 6.258, -5.908], [-0.0, 2.087, -5.909], [6.262, 2.087, -4.428], [6.262, 6.262, -4.428], [2.087, 2.087, -4.428], [2.087, 6.262, -4.428], [6.262, 4.174, -2.952], [6.262, 0.0, -2.952], [2.087, 4.174, -2.952], [2.087, 0.0, -2.952], [0.0, 8.349, -1.476], [0.0, 4.174, -1.476], [4.174, 8.349, -1.476], [4.174, 4.174, -1.476], [0.0, 2.087, 0.0], [0.0, 6.262, 0.0], [4.174, 2.087, 0.0], [4.174, 6.262, 0.0], [2.087, 6.262, 1.476], [2.087, 2.087, 1.476], [6.262, 6.262, 1.476], [6.262, 2.087, 1.476], [2.087, 0.0, 2.952], [2.087, 4.174, 2.952], [6.262, 0.0, 2.952], [6.262, 4.174, 2.952], [4.174, 4.174, 4.428], [4.174, 8.349, 4.428], [0.0, 4.174, 4.428], [0.0, 0.0, 4.428], [4.174, 6.262, 5.913], [4.174, 2.087, 5.918], [-0.001, 6.262, 5.9], [-0.001, 2.087, 5.907], [6.267, 2.086, 7.396], [6.269, 6.261, 7.385], [2.08, 2.086, 7.395], [2.078, 6.261, 7.384], [6.283, -0.007, 8.877], [6.283, 4.18, 8.877], [2.065, 4.18, 8.876], [2.065, 8.342, 8.876], [4.175, 8.306, 10.309], [4.174, 4.213, 10.309], [0.001, 8.325, 10.397], [0.001, 4.194, 10.397], [4.164, 6.259, 12.086], [8.335, 6.259, 12.139], [4.164, 2.085, 12.012], [8.337, 2.085, 12.08], [6.241, 6.259, 13.228], [4.164, 8.354, 13.042], [4.164, 4.164, 13.042], [2.085, 6.259, 13.224], [6.245, 2.084, 13.001], [8.338, 8.364, 13.15], [2.083, 2.084, 13.0], [8.338, 4.154, 13.15], [6.172, 8.463, 14.738], [6.172, 4.054, 14.738], [2.153, 8.463, 14.737], [2.153, 4.055, 14.737], [4.162, 6.259, 15.041], [8.338, 6.259, 14.953], [8.338, 2.084, 15.08], [4.162, 2.084, 15.094], [2.057, 6.259, 16.494], [8.337, 4.198, 16.516], [2.059, 2.084, 16.793], [8.337, 8.319, 16.516], [6.268, 6.259, 16.491], [4.162, 4.18, 16.774], [6.266, 2.084, 16.793], [4.162, 8.338, 16.774], [8.336, 6.259, 18.502], [6.385, 4.309, 18.363], [8.336, 2.084, 18.456], [6.385, 8.208, 18.364], [4.163, 6.259, 18.41], [1.939, 4.309, 18.363], [4.162, 2.084, 18.405], [1.939, 8.209, 18.364], [2.071, 6.259, 20.332], [8.336, 4.153, 20.358], [2.09, 2.084, 19.977], [8.336, 8.365, 20.359], [6.253, 6.259, 20.333], [4.162, 4.176, 19.943], [6.234, 2.084, 19.977], [4.162, 8.342, 19.944], [8.336, 6.258, 21.966], [6.097, 4.036, 21.872], [8.336, 2.085, 22.007], [6.098, 8.482, 21.873], [4.162, 6.258, 21.933], [2.226, 4.036, 21.872], [4.162, 2.085, 21.908], [2.226, 8.482, 21.873], [2.078, 6.259, 23.537], [8.336, 4.186, 23.591], [2.063, 2.085, 23.821], [8.336, 8.332, 23.589], [6.246, 6.259, 23.537], [4.162, 4.173, 23.801], [6.261, 2.085, 23.821], [4.162, 8.345, 23.8]]}}, {"contact_face": "(111)", "contact_strains_percent": [4.0, -3.1], "area_angstrom2": 69.7, "formula": "In31P37Ru32Ta28", "electron_barrier_eV": 0.43, "hole_barrier_eV": 0.9, "interface_energy_J_per_m2": 0.29, "rough_electron_barriers_at_the_semiconductors_upper_and_lower_faces_from_the_field_in_its_middle_eV": [0.22, 0.65], "k_mesh": [4, 4, 1], "largest_force_eV_per_angstrom": 0.163, "relaxation_settled": true, "thickest_mixed_layer_angstrom": 1.3, "contact_atoms": 60, "contact_atoms_over_3.6_angstrom_from_the_semiconductors": 34, "structure_from_the_learned_potential": {"lattice_angstrom": [[8.349, 0.0, 0.0], [0.0, 8.349, 0.0], [-0.336, 4.148, 37.941]], "species": ["Ta", "Ta", "Ta", "Ta", "Ru", "Ru", "Ru", "Ru", "Ta", "Ta", "Ta", "Ta", "Ru", "Ru", "Ru", "Ru", "P", "P", "P", "P", "Ru", "In", "In", "In", "P", "P", "P", "P", "In", "In", "In", "In", "P", "P", "P", "P", "In", "In", "In", "In", "P", "P", "P", "P", "In", "In", "In", "In", "P", "P", "P", "P", "In", "In", "In", "In", "P", "P", "P", "P", "In", "In", "In", "In", "P", "P", "P", "P", "In", "In", "In", "In", "P", "P", "P", "P", "In", "In", "In", "In", "P", "P", "P", "P", "P", "Ru", "Ru", "Ru", "Ta", "Ta", "Ta", "Ta", "Ru", "Ru", "Ru", "Ru", "Ta", "Ta", "Ta", "Ta", "Ru", "Ru", "Ru", "Ru", "Ta", "Ta", "Ta", "Ta", "Ru", "Ru", "Ru", "Ru", "Ta", "Ta", "Ta", "Ta", "Ru", "Ru", "Ru", "Ru", "Ta", "Ta", "Ta", "Ta", "Ru", "Ru", "Ru", "Ru"], "cartesian_positions_angstrom": [[4.835, 2.318, -15.127], [4.784, 6.05, -15.041], [0.596, 0.24, -15.02], [0.589, 3.99, -15.047], [7.576, 6.289, -14.352], [3.445, 8.348, -14.276], [7.253, 2.128, -14.102], [3.068, 4.219, -14.01], [1.707, 6.483, -13.2], [5.998, 8.148, -13.182], [6.131, 4.412, -13.119], [1.982, 1.963, -13.161], [4.687, 2.131, -12.584], [0.331, 4.165, -12.566], [0.018, 0.077, -12.412], [4.048, 6.289, -12.198], [3.557, 0.226, -11.863], [3.638, 3.987, -11.756], [7.81, 6.226, -11.854], [0.381, 2.134, -11.274], [2.624, 2.106, -10.557], [6.24, 2.057, -10.376], [5.82, 6.253, -10.118], [2.252, 6.266, -10.05], [2.095, 3.94, -8.931], [2.099, 0.253, -8.944], [6.241, 4.115, -8.8], [6.249, 0.032, -8.788], [4.127, 4.132, -7.364], [4.123, 8.39, -7.368], [0.03, 4.135, -7.412], [0.046, 8.382, -7.408], [4.164, 6.261, -5.923], [4.169, 2.085, -5.858], [0.024, 6.258, -5.946], [-0.001, 2.085, -5.881], [6.262, 2.087, -4.428], [6.262, 6.262, -4.428], [2.087, 2.087, -4.428], [2.087, 6.262, -4.428], [6.262, 4.174, -2.952], [6.262, 0.0, -2.952], [2.087, 4.174, -2.952], [2.087, 0.0, -2.952], [0.0, 8.349, -1.476], [0.0, 4.174, -1.476], [4.174, 8.349, -1.476], [4.174, 4.174, -1.476], [0.0, 2.087, 0.0], [0.0, 6.262, 0.0], [4.174, 2.087, 0.0], [4.174, 6.262, 0.0], [2.087, 6.262, 1.476], [2.087, 2.087, 1.476], [6.262, 6.262, 1.476], [6.262, 2.087, 1.476], [2.087, 0.0, 2.952], [2.087, 4.174, 2.952], [6.262, 0.0, 2.952], [6.262, 4.174, 2.952], [4.174, 4.174, 4.428], [4.174, 8.349, 4.428], [0.0, 4.174, 4.428], [0.0, 0.0, 4.428], [4.154, 6.261, 5.904], [4.175, 2.087, 5.953], [0.008, 6.261, 5.89], [0.013, 2.086, 5.901], [6.302, 2.087, 7.398], [6.258, 6.259, 7.327], [2.06, 2.091, 7.421], [2.073, 6.266, 7.386], [6.353, 8.312, 8.827], [6.356, 4.208, 8.832], [2.003, 4.196, 8.918], [2.005, 8.333, 8.92], [4.22, 8.343, 10.205], [4.218, 4.176, 10.203], [8.291, 7.974, 10.584], [8.295, 4.57, 10.586], [7.312, 2.082, 11.769], [5.126, 2.091, 12.128], [5.492, 6.256, 12.245], [1.886, 4.176, 12.545], [1.898, 8.331, 12.547], [7.927, 6.277, 12.841], [4.341, 8.32, 12.863], [4.336, 4.204, 12.86], [6.84, 3.912, 13.511], [6.828, 0.271, 13.513], [2.54, 6.245, 13.696], [2.495, 2.088, 13.714], [5.055, 2.093, 14.703], [0.894, 4.2, 14.751], [0.914, 8.324, 14.752], [5.473, 6.258, 14.519], [7.909, 6.296, 15.526], [7.958, 2.043, 15.54], [3.717, 4.377, 15.515], [3.786, 8.14, 15.497], [6.631, 4.168, 16.298], [2.09, 6.274, 16.548], [6.422, 8.349, 16.434], [2.474, 2.076, 16.303], [0.818, 8.543, 17.447], [4.99, 2.276, 17.32], [0.831, 3.982, 17.422], [5.001, 6.083, 17.327], [7.872, 6.246, 18.182], [3.728, 8.355, 18.123], [7.487, 2.098, 18.362], [3.313, 4.173, 18.369], [2.042, 1.909, 19.225], [6.18, 4.369, 19.185], [2.04, 6.457, 19.222], [6.205, 8.144, 19.168], [0.34, 8.352, 20.215], [4.906, 2.083, 19.983], [0.725, 4.188, 20.044], [4.529, 6.252, 20.188], [3.232, 3.952, 21.023], [7.38, 6.071, 21.054], [3.229, 8.554, 21.019], [7.402, 2.295, 21.001], [1.53, 2.093, 22.111], [5.687, 4.143, 22.098], [1.946, 6.266, 21.858], [6.086, 8.37, 21.831]]}, "structure_relaxed_in_r2scan": {"lattice_angstrom": [[8.349, 0.0, 0.0], [0.0, 8.349, 0.0], [-0.303, 4.156, 37.905]], "species": ["Ta", "Ta", "Ta", "Ta", "Ru", "Ru", "Ru", "Ru", "Ta", "Ta", "Ta", "Ta", "Ru", "Ru", "Ru", "Ru", "P", "P", "P", "P", "Ru", "In", "In", "In", "P", "P", "P", "P", "In", "In", "In", "In", "P", "P", "P", "P", "In", "In", "In", "In", "P", "P", "P", "P", "In", "In", "In", "In", "P", "P", "P", "P", "In", "In", "In", "In", "P", "P", "P", "P", "In", "In", "In", "In", "P", "P", "P", "P", "In", "In", "In", "In", "P", "P", "P", "P", "In", "In", "In", "In", "P", "P", "P", "P", "P", "Ru", "Ru", "Ru", "Ta", "Ta", "Ta", "Ta", "Ru", "Ru", "Ru", "Ru", "Ta", "Ta", "Ta", "Ta", "Ru", "Ru", "Ru", "Ru", "Ta", "Ta", "Ta", "Ta", "Ru", "Ru", "Ru", "Ru", "Ta", "Ta", "Ta", "Ta", "Ru", "Ru", "Ru", "Ru", "Ta", "Ta", "Ta", "Ta", "Ru", "Ru", "Ru", "Ru"], "cartesian_positions_angstrom": [[4.827, 2.296, -15.136], [4.753, 6.092, -15.071], [0.52, 0.205, -15.037], [0.583, 4.022, -15.07], [7.569, 6.276, -14.308], [3.423, 8.362, -14.243], [7.27, 2.128, -14.07], [3.073, 4.235, -14.009], [1.719, 6.482, -13.239], [5.976, 8.144, -13.172], [6.114, 4.435, -13.127], [2.014, 1.972, -13.215], [4.671, 2.132, -12.566], [0.324, 4.128, -12.558], [0.003, 0.082, -12.43], [4.028, 6.286, -12.171], [3.582, 0.211, -11.847], [3.652, 4.014, -11.767], [7.873, 6.212, -11.845], [0.412, 2.123, -11.32], [2.647, 2.106, -10.559], [6.262, 2.05, -10.387], [5.835, 6.251, -10.13], [2.249, 6.274, -10.066], [2.114, 3.922, -8.952], [2.106, 0.279, -8.963], [6.256, 4.108, -8.803], [6.241, 0.028, -8.782], [4.136, 4.124, -7.37], [4.117, 8.394, -7.368], [0.058, 4.13, -7.415], [0.059, 8.395, -7.418], [4.158, 6.26, -5.927], [4.17, 2.085, -5.854], [0.029, 6.264, -5.957], [-0.004, 2.086, -5.88], [6.262, 2.087, -4.428], [6.262, 6.262, -4.428], [2.087, 2.087, -4.428], [2.087, 6.262, -4.428], [6.262, 4.174, -2.952], [6.262, 0.0, -2.952], [2.087, 4.174, -2.952], [2.087, 0.0, -2.952], [0.0, 8.349, -1.476], [0.0, 4.174, -1.476], [4.174, 8.349, -1.476], [4.174, 4.174, -1.476], [0.0, 2.087, 0.0], [0.0, 6.262, 0.0], [4.174, 2.087, 0.0], [4.174, 6.262, 0.0], [2.087, 6.262, 1.476], [2.087, 2.087, 1.476], [6.262, 6.262, 1.476], [6.262, 2.087, 1.476], [2.087, 0.0, 2.952], [2.087, 4.174, 2.952], [6.262, 0.0, 2.952], [6.262, 4.174, 2.952], [4.174, 4.174, 4.428], [4.174, 8.349, 4.428], [0.0, 4.174, 4.428], [0.0, 0.0, 4.428], [4.149, 6.263, 5.906], [4.179, 2.088, 5.955], [0.016, 6.263, 5.892], [0.02, 2.088, 5.899], [6.312, 2.086, 7.398], [6.258, 6.256, 7.322], [2.066, 2.1, 7.428], [2.078, 6.272, 7.405], [6.347, 8.305, 8.83], [6.366, 4.211, 8.834], [1.992, 4.202, 8.935], [1.98, 8.347, 8.931], [4.21, 8.406, 10.17], [4.229, 4.141, 10.172], [8.264, 8.046, 10.596], [8.281, 4.541, 10.604], [7.216, 2.082, 11.725], [4.979, 2.078, 11.961], [5.346, 6.26, 12.204], [1.86, 4.205, 12.564], [1.802, 8.288, 12.612], [7.914, 6.302, 12.846], [4.246, 8.354, 12.885], [4.298, 4.154, 12.884], [6.807, 3.954, 13.493], [6.756, 0.247, 13.49], [2.521, 6.233, 13.776], [2.56, 2.101, 13.746], [5.169, 2.079, 14.726], [0.835, 4.172, 14.743], [0.806, 8.345, 14.772], [5.437, 6.261, 14.495], [7.872, 6.285, 15.555], [7.898, 2.066, 15.569], [3.772, 4.333, 15.534], [3.805, 8.175, 15.525], [6.563, 4.184, 16.302], [2.115, 6.262, 16.499], [6.424, 8.336, 16.413], [2.475, 2.073, 16.327], [0.85, 8.483, 17.448], [4.975, 2.244, 17.344], [0.849, 4.04, 17.418], [4.99, 6.109, 17.365], [7.854, 6.25, 18.172], [3.684, 8.361, 18.147], [7.546, 2.088, 18.285], [3.35, 4.192, 18.37], [2.05, 1.956, 19.22], [6.192, 4.318, 19.17], [2.057, 6.422, 19.224], [6.19, 8.2, 19.157], [0.367, 8.365, 20.183], [4.876, 2.076, 20.01], [0.687, 4.202, 20.038], [4.593, 6.261, 20.176], [3.247, 4.002, 21.006], [7.364, 6.129, 20.996], [3.218, 8.518, 20.996], [7.421, 2.264, 20.948], [1.542, 2.105, 22.067], [5.737, 4.167, 22.091], [1.916, 6.266, 21.875], [6.094, 8.381, 21.861]]}}, {"contact_face": "(100)", "contact_strains_percent": [2.6, -1.2], "area_angstrom2": 104.6, "formula": "In48P56Ru50Ta40", "electron_barrier_eV": 0.46, "hole_barrier_eV": 0.88, "interface_energy_J_per_m2": 0.29, "rough_electron_barriers_at_the_semiconductors_upper_and_lower_faces_from_the_field_in_its_middle_eV": [0.4, 0.52], "k_mesh": [4, 2, 1], "largest_force_eV_per_angstrom": 0.08, "relaxation_settled": true, "thickest_mixed_layer_angstrom": 0.3, "contact_atoms": 90, "contact_atoms_over_3.6_angstrom_from_the_semiconductors": 53, "structure_from_the_learned_potential": {"lattice_angstrom": [[4.174, 8.349, 0.0], [-8.349, 8.349, 0.0], [3.164, 0.443, 38.072]], "species": ["Ru", "Ru", "Ru", "Ru", "Ru", "Ru", "Ru", "Ru", "Ru", "Ru", "Ta", "Ta", "Ta", "Ta", "Ta", "Ta", "Ta", "Ta", "Ta", "Ta", "Ru", "Ru", "Ru", "Ru", "Ru", "Ru", "Ru", "Ru", "Ru", "Ru", "P", "P", "P", "P", "P", "P", "P", "In", "In", "In", "In", "In", "In", "P", "P", "P", "P", "P", "P", "In", "In", "In", "In", "In", "In", "P", "P", "P", "P", "P", "P", "In", "In", "In", "In", "In", "In", "P", "P", "P", "P", "P", "P", "In", "In", "In", "In", "In", "In", "P", "P", "P", "P", "P", "P", "In", "In", "In", "In", "In", "In", "P", "P", "P", "P", "P", "P", "In", "In", "In", "In", "In", "In", "P", "P", "P", "P", "P", "P", "In", "In", "In", "In", "In", "In", "P", "P", "P", "P", "P", "P", "In", "In", "In", "In", "In", "In", "P", "P", "P", "P", "P", "P", "Ru", "P", "Ru", "Ru", "Ru", "Ru", "Ru", "Ru", "Ru", "Ru", "Ru", "Ta", "Ta", "Ta", "Ta", "Ta", "Ta", "Ta", "Ta", "Ta", "Ta", "Ru", "Ru", "Ru", "Ru", "Ru", "Ru", "Ru", "Ru", "Ru", "Ru", "Ta", "Ta", "Ta", "Ta", "Ta", "Ta", "Ta", "Ta", "Ta", "Ta", "Ru", "Ru", "Ru", "Ru", "Ru", "Ru", "Ru", "Ru", "Ru", "Ru", "Ta", "Ta", "Ta", "Ta", "Ta", "Ta", "Ta", "Ta", "Ta", "Ta"], "cartesian_positions_angstrom": [[1.62, 8.217, -16.099], [-7.962, 9.123, -16.064], [-5.05, 9.869, -16.015], [-2.843, 13.623, -15.966], [-1.192, 6.871, -15.954], [-2.109, 10.652, -15.872], [-5.797, 12.844, -15.929], [0.848, 11.308, -15.836], [-0.38, 3.781, -15.865], [-4.055, 5.922, -15.842], [-3.154, 8.313, -14.742], [-0.287, 9.134, -14.54], [-4.838, 15.147, -14.797], [-6.063, 7.571, -14.722], [0.611, 5.871, -14.471], [-1.422, 1.652, -14.328], [-3.946, 11.785, -14.273], [-6.8, 10.908, -14.23], [-1.031, 12.508, -14.054], [-2.233, 4.934, -13.994], [-4.934, 9.424, -13.162], [-7.919, 8.681, -13.174], [-3.04, 14.172, -13.099], [1.622, 7.932, -13.117], [-2.031, 10.063, -12.918], [0.862, 10.827, -12.87], [-4.292, 6.587, -13.033], [-1.326, 7.318, -12.938], [2.462, 5.126, -12.939], [-0.273, 3.338, -12.756], [-2.888, 12.09, -12.03], [-5.042, 11.506, -12.014], [0.002, 5.523, -11.992], [-3.737, 4.572, -11.936], [-3.298, 8.348, -11.939], [-4.73, 15.316, -11.977], [-0.089, 9.044, -11.747], [-6.99, 10.337, -10.655], [-1.773, 2.174, -10.572], [-6.045, 6.332, -10.668], [-2.076, 6.227, -10.337], [1.925, 6.15, -10.133], [-1.774, 10.379, -10.083], [-6.327, 8.358, -9.042], [2.042, 8.427, -8.931], [-1.96, 12.628, -8.879], [-2.029, 4.134, -8.821], [-6.311, 12.329, -8.845], [-2.12, 8.263, -8.716], [-0.02, -0.051, -7.462], [0.028, 4.151, -7.311], [0.034, 8.366, -7.332], [0.06, 12.573, -7.346], [-4.31, 8.394, -7.418], [-4.141, 12.506, -7.46], [-0.001, 2.02, -5.908], [0.01, 6.264, -5.884], [0.004, 10.469, -5.893], [-4.184, 6.316, -5.902], [-4.176, 10.453, -5.92], [-4.174, 14.584, -5.941], [-6.262, 6.262, -4.428], [-6.262, 10.436, -4.428], [2.087, 6.262, -4.428], [-2.087, 2.087, -4.428], [-2.087, 6.262, -4.428], [-2.087, 10.436, -4.428], [-6.262, 8.349, -2.952], [2.087, 4.174, -2.952], [2.087, 8.349, -2.952], [-2.087, 4.174, -2.952], [-2.087, 8.349, -2.952], [-2.087, 12.524, -2.952], [0.0, 12.524, -1.476], [-4.174, 8.349, -1.476], [-4.174, 12.524, -1.476], [0.0, 0.0, -1.476], [0.0, 4.174, -1.476], [0.0, 8.349, -1.476], [-4.174, 6.262, 0.0], [-4.174, 10.436, 0.0], [-4.174, 14.611, 0.0], [0.0, 2.087, 0.0], [0.0, 6.262, 0.0], [0.0, 10.436, 0.0], [-2.087, 2.087, 1.476], [-2.087, 6.262, 1.476], [-2.087, 10.436, 1.476], [-2.087, 14.611, 1.476], [-6.262, 10.436, 1.476], [2.087, 6.262, 1.476], [-2.087, 4.174, 2.952], [-2.087, 8.349, 2.952], [-2.087, 12.524, 2.952], [-6.262, 8.349, 2.952], [2.087, 4.174, 2.952], [2.087, 8.349, 2.952], [0.0, 0.0, 4.428], [0.0, 4.174, 4.428], [0.0, 8.349, 4.428], [-4.174, 4.174, 4.428], [-4.174, 8.349, 4.428], [-4.174, 12.524, 4.428], [-0.014, 2.09, 5.899], [-0.053, 6.26, 5.905], [-0.051, 10.436, 5.93], [-4.165, 6.261, 5.917], [-4.116, 10.431, 5.923], [-4.153, 14.611, 5.883], [-2.086, 14.727, 7.39], [-6.241, 10.303, 7.327], [2.077, 6.257, 7.28], [-2.124, 2.138, 7.352], [-2.111, 6.242, 7.449], [-2.084, 10.46, 7.519], [2.008, 4.126, 8.672], [2.212, 8.352, 8.74], [-5.931, 8.369, 8.926], [-2.12, 12.65, 8.898], [-2.291, 4.137, 8.971], [-1.947, 8.291, 8.989], [-8.145, 8.42, 10.063], [-0.059, 4.045, 10.145], [-4.335, 12.56, 10.244], [0.262, 8.163, 10.322], [-4.401, 4.579, 10.664], [-2.969, 7.822, 11.304], [-4.578, 14.833, 11.861], [0.727, 5.944, 11.851], [-0.321, 1.894, 11.983], [-5.797, 7.155, 12.043], [-2.291, 11.658, 12.156], [-5.198, 10.919, 12.14], [-2.56, 3.306, 12.28], [0.452, 9.656, 12.453], [-0.028, 4.013, 12.904], [-4.016, 5.974, 13.076], [-7.726, 8.236, 13.085], [-2.802, 13.798, 13.101], [-5.626, 13.103, 13.01], [-4.787, 8.876, 13.149], [-1.914, 9.592, 13.181], [1.917, 7.516, 13.174], [-1.005, 6.791, 13.222], [-0.529, 11.841, 13.957], [-6.814, 10.58, 14.081], [2.587, 9.963, 14.15], [-3.727, 11.339, 14.201], [-2.059, 4.725, 14.324], [-0.125, 8.728, 14.771], [-3.03, 7.887, 14.808], [0.928, 5.636, 14.62], [-4.563, 14.81, 14.747], [-5.899, 7.157, 14.833], [-7.868, 8.813, 15.948], [-2.639, 13.191, 15.953], [-5.623, 12.466, 15.914], [-3.906, 5.601, 16.023], [-0.252, 3.433, 15.93], [-4.903, 9.539, 15.965], [-1.95, 10.221, 16.013], [1.849, 7.798, 16.172], [0.994, 10.904, 16.101], [-0.988, 6.535, 16.19], [1.06, 5.51, 17.535], [-6.743, 10.604, 17.412], [-5.743, 7.25, 17.614], [-3.006, 7.97, 17.688], [-2.016, 4.592, 17.522], [2.77, 9.701, 17.582], [-4.299, 14.804, 17.553], [-3.775, 11.405, 17.43], [-0.82, 12.132, 17.448], [-0.193, 8.756, 17.802], [2.01, 7.351, 19.14], [-5.549, 12.645, 19.067], [-4.868, 9.607, 19.013], [-1.939, 10.331, 19.053], [-0.903, 6.407, 19.148], [-0.189, 3.421, 19.076], [-7.787, 8.743, 19.02], [-2.591, 13.279, 19.045], [-3.841, 5.654, 19.067], [1.015, 11.072, 19.122], [0.986, 5.424, 20.703], [-6.731, 10.597, 20.587], [-5.627, 7.288, 20.382], [-2.854, 8.002, 20.467], [-1.994, 4.591, 20.712], [2.655, 9.597, 20.578], [-4.235, 14.79, 20.55], [-3.746, 11.441, 20.614], [-0.784, 12.191, 20.638], [-0.1, 8.731, 20.558]]}, "structure_relaxed_in_r2scan": {"lattice_angstrom": [[4.174, 8.349, 0.0], [-8.349, 8.349, 0.0], [3.176, 0.377, 38.036]], "species": ["Ru", "Ru", "Ru", "Ru", "Ru", "Ru", "Ru", "Ru", "Ru", "Ru", "Ta", "Ta", "Ta", "Ta", "Ta", "Ta", "Ta", "Ta", "Ta", "Ta", "Ru", "Ru", "Ru", "Ru", "Ru", "Ru", "Ru", "Ru", "Ru", "Ru", "P", "P", "P", "P", "P", "P", "P", "In", "In", "In", "In", "In", "In", "P", "P", "P", "P", "P", "P", "In", "In", "In", "In", "In", "In", "P", "P", "P", "P", "P", "P", "In", "In", "In", "In", "In", "In", "P", "P", "P", "P", "P", "P", "In", "In", "In", "In", "In", "In", "P", "P", "P", "P", "P", "P", "In", "In", "In", "In", "In", "In", "P", "P", "P", "P", "P", "P", "In", "In", "In", "In", "In", "In", "P", "P", "P", "P", "P", "P", "In", "In", "In", "In", "In", "In", "P", "P", "P", "P", "P", "P", "In", "In", "In", "In", "In", "In", "P", "P", "P", "P", "P", "P", "Ru", "P", "Ru", "Ru", "Ru", "Ru", "Ru", "Ru", "Ru", "Ru", "Ru", "Ta", "Ta", "Ta", "Ta", "Ta", "Ta", "Ta", "Ta", "Ta", "Ta", "Ru", "Ru", "Ru", "Ru", "Ru", "Ru", "Ru", "Ru", "Ru", "Ru", "Ta", "Ta", "Ta", "Ta", "Ta", "Ta", "Ta", "Ta", "Ta", "Ta", "Ru", "Ru", "Ru", "Ru", "Ru", "Ru", "Ru", "Ru", "Ru", "Ru", "Ta", "Ta", "Ta", "Ta", "Ta", "Ta", "Ta", "Ta", "Ta", "Ta"], "cartesian_positions_angstrom": [[1.482, 8.268, -16.057], [-8.084, 9.035, -16.022], [-5.148, 9.804, -15.983], [-2.964, 13.664, -15.959], [-1.41, 7.406, -16.026], [-2.216, 10.545, -15.889], [-5.93, 12.871, -15.944], [0.734, 11.371, -15.832], [-0.48, 3.666, -15.882], [-4.194, 6.063, -15.874], [-3.332, 8.375, -14.543], [-0.367, 9.25, -14.419], [-5.018, 15.172, -14.777], [-6.239, 7.62, -14.686], [0.355, 5.948, -14.717], [-1.551, 1.731, -14.284], [-4.002, 11.827, -14.308], [-6.918, 10.94, -14.264], [-1.057, 12.532, -14.077], [-2.336, 5.021, -14.102], [-5.118, 9.523, -13.038], [-8.07, 8.75, -13.115], [-3.172, 14.195, -13.077], [1.443, 7.92, -13.074], [-2.203, 10.124, -12.826], [0.733, 10.854, -12.756], [-4.517, 6.631, -12.982], [-1.465, 7.397, -12.891], [2.264, 5.162, -12.996], [-0.346, 3.447, -12.796], [-3.054, 12.135, -11.984], [-5.154, 11.641, -12.046], [-0.02, 5.64, -12.102], [-3.66, 4.683, -12.01], [-3.453, 8.333, -11.836], [-4.874, 15.351, -11.99], [-0.156, 9.016, -11.673], [-7.025, 10.162, -10.76], [-1.792, 2.244, -10.591], [-6.095, 6.306, -10.635], [-1.956, 6.295, -10.278], [1.829, 6.178, -10.119], [-1.877, 10.373, -10.052], [-6.355, 8.322, -9.004], [2.033, 8.462, -8.942], [-1.974, 12.623, -8.874], [-2.0, 4.173, -8.821], [-6.311, 12.286, -8.945], [-2.114, 8.278, -8.646], [-0.049, -0.06, -7.443], [0.074, 4.137, -7.332], [0.058, 8.387, -7.299], [0.069, 12.579, -7.362], [-4.331, 8.378, -7.389], [-4.181, 12.505, -7.483], [-0.001, 2.021, -5.904], [0.018, 6.254, -5.89], [0.006, 10.491, -5.881], [-4.185, 6.303, -5.89], [-4.181, 10.46, -5.924], [-4.184, 14.57, -5.938], [-6.262, 6.262, -4.428], [-6.262, 10.436, -4.428], [2.087, 6.262, -4.428], [-2.087, 2.087, -4.428], [-2.087, 6.262, -4.428], [-2.087, 10.436, -4.428], [-6.262, 8.349, -2.952], [2.087, 4.174, -2.952], [2.087, 8.349, -2.952], [-2.087, 4.174, -2.952], [-2.087, 8.349, -2.952], [-2.087, 12.524, -2.952], [0.0, 12.524, -1.476], [-4.174, 8.349, -1.476], [-4.174, 12.524, -1.476], [0.0, 0.0, -1.476], [0.0, 4.174, -1.476], [0.0, 8.349, -1.476], [-4.174, 6.262, 0.0], [-4.174, 10.436, 0.0], [-4.174, 14.611, 0.0], [0.0, 2.087, 0.0], [0.0, 6.262, 0.0], [0.0, 10.436, 0.0], [-2.087, 2.087, 1.476], [-2.087, 6.262, 1.476], [-2.087, 10.436, 1.476], [-2.087, 14.611, 1.476], [-6.262, 10.436, 1.476], [2.087, 6.262, 1.476], [-2.087, 4.174, 2.952], [-2.087, 8.349, 2.952], [-2.087, 12.524, 2.952], [-6.262, 8.349, 2.952], [2.087, 4.174, 2.952], [2.087, 8.349, 2.952], [0.0, 0.0, 4.428], [0.0, 4.174, 4.428], [0.0, 8.349, 4.428], [-4.174, 4.174, 4.428], [-4.174, 8.349, 4.428], [-4.174, 12.524, 4.428], [-0.021, 2.087, 5.902], [-0.066, 6.262, 5.9], [-0.041, 10.433, 5.921], [-4.147, 6.265, 5.908], [-4.116, 10.434, 5.91], [-4.145, 14.613, 5.892], [-2.057, 14.735, 7.38], [-6.237, 10.271, 7.312], [2.063, 6.281, 7.265], [-2.127, 2.133, 7.368], [-2.106, 6.254, 7.47], [-2.08, 10.451, 7.493], [1.978, 4.118, 8.632], [2.191, 8.347, 8.773], [-5.927, 8.358, 8.947], [-2.059, 12.641, 8.884], [-2.289, 4.138, 8.988], [-1.979, 8.32, 8.997], [-8.152, 8.388, 10.08], [-0.05, 4.047, 10.138], [-4.329, 12.792, 10.055], [0.217, 8.225, 10.36], [-4.4, 4.62, 10.689], [-2.986, 7.781, 11.297], [-4.628, 14.733, 11.828], [0.606, 5.975, 11.82], [-0.324, 1.896, 11.951], [-5.831, 7.184, 12.082], [-2.62, 11.575, 12.12], [-4.846, 10.997, 12.047], [-2.506, 3.319, 12.175], [0.426, 9.789, 12.453], [-0.01, 3.981, 12.907], [-4.025, 5.981, 13.09], [-7.789, 8.214, 13.005], [-2.8, 13.772, 13.081], [-5.584, 13.006, 13.098], [-4.82, 8.951, 13.114], [-1.961, 9.576, 13.145], [1.925, 7.389, 13.113], [-1.083, 6.768, 13.213], [-0.699, 11.876, 14.009], [-6.773, 10.577, 14.147], [2.594, 9.936, 14.148], [-3.793, 11.392, 14.358], [-2.128, 4.637, 14.311], [-0.115, 8.702, 14.659], [-3.046, 7.875, 14.859], [0.874, 5.607, 14.638], [-4.566, 14.821, 14.793], [-5.891, 7.163, 14.818], [-7.883, 8.79, 15.917], [-2.681, 13.218, 15.984], [-5.677, 12.539, 16.02], [-3.96, 5.609, 16.017], [-0.267, 3.441, 15.934], [-4.929, 9.488, 15.972], [-1.964, 10.192, 16.007], [1.814, 7.796, 16.118], [0.947, 10.904, 16.003], [-1.034, 6.514, 16.167], [1.019, 5.566, 17.659], [-6.766, 10.578, 17.419], [-5.87, 7.185, 17.616], [-3.086, 7.898, 17.682], [-2.069, 4.588, 17.513], [2.782, 9.756, 17.45], [-4.474, 14.811, 17.656], [-3.816, 11.349, 17.464], [-0.879, 12.124, 17.443], [-0.302, 8.779, 17.599], [1.782, 7.831, 19.066], [-5.643, 12.512, 19.081], [-4.939, 9.496, 19.018], [-1.998, 10.228, 19.046], [-0.986, 6.428, 19.138], [-0.239, 3.422, 19.068], [-7.856, 8.756, 18.999], [-2.691, 13.218, 19.042], [-3.933, 5.585, 19.059], [0.952, 10.914, 19.069], [1.022, 5.537, 20.783], [-6.77, 10.566, 20.59], [-5.878, 7.172, 20.354], [-3.078, 7.898, 20.413], [-2.056, 4.602, 20.69], [2.754, 9.755, 20.557], [-4.516, 14.784, 20.439], [-3.81, 11.345, 20.597], [-0.867, 12.143, 20.624], [-0.318, 8.725, 20.536]]}}, {"contact_face": "(001)", "contact_strains_percent": [-3.1, -3.1], "area_angstrom2": 87.1, "formula": "In40P48Ru50Ta41", "electron_barrier_eV": 0.26, "hole_barrier_eV": 1.08, "interface_energy_J_per_m2": 0.29, "rough_electron_barriers_at_the_semiconductors_upper_and_lower_faces_from_the_field_in_its_middle_eV": [0.12, 0.4], "k_mesh": [4, 4, 1], "largest_force_eV_per_angstrom": 0.081, "relaxation_settled": true, "thickest_mixed_layer_angstrom": 0.6, "contact_atoms": 91, "contact_atoms_over_3.6_angstrom_from_the_semiconductors": 57, "structure_from_the_learned_potential": {"lattice_angstrom": [[4.174, 8.349, 0.0], [-8.349, 4.174, 0.0], [1.484, 3.051, 40.68]], "species": ["Ta", "Ta", "Ta", "Ta", "Ta", "Ta", "Ta", "Ta", "Ta", "Ta", "Ru", "Ru", "Ru", "Ru", "Ru", "Ru", "Ru", "Ru", "Ru", "Ru", "P", "P", "P", "P", "P", "P", "P", "In", "In", "In", "In", "In", "P", "P", "P", "P", "P", "In", "In", "In", "In", "In", "P", "P", "P", "P", "P", "In", "In", "In", "In", "In", "P", "P", "P", "P", "P", "In", "In", "In", "In", "In", "P", "P", "P", "P", "P", "In", "In", "In", "In", "In", "P", "P", "P", "P", "P", "In", "In", "In", "In", "In", "P", "P", "P", "P", "P", "In", "In", "In", "In", "In", "P", "P", "P", "P", "P", "In", "In", "In", "In", "In", "Ta", "P", "P", "P", "P", "P", "P", "Ru", "Ru", "Ru", "Ru", "Ru", "Ru", "Ru", "Ru", "Ru", "Ru", "Ta", "Ta", "Ta", "Ta", "Ta", "Ta", "Ta", "Ta", "Ta", "Ta", "Ru", "Ru", "Ru", "Ru", "Ru", "Ru", "Ru", "Ru", "Ru", "Ru", "Ta", "Ta", "Ta", "Ta", "Ta", "Ta", "Ta", "Ta", "Ta", "Ta", "Ru", "Ru", "Ru", "Ru", "Ru", "Ru", "Ru", "Ru", "Ru", "Ru", "Ta", "Ta", "Ta", "Ta", "Ta", "Ta", "Ta", "Ta", "Ta", "Ta", "Ru", "Ru", "Ru", "Ru", "Ru", "Ru", "Ru", "Ru", "Ru", "Ru"], "cartesian_positions_angstrom": [[-2.416, 5.292, -15.036], [-5.903, 3.051, -15.036], [-2.074, 8.343, -14.98], [-2.7, 2.359, -15.076], [-5.638, 5.988, -15.068], [-5.166, 8.93, -15.019], [0.994, 7.77, -15.022], [3.731, 7.727, -15.034], [0.451, 4.818, -15.031], [0.002, 2.103, -15.01], [-4.163, 4.177, -13.513], [-3.814, 7.1, -13.431], [-0.352, 9.603, -13.422], [-3.39, 10.102, -13.369], [-0.779, 6.603, -13.346], [-7.13, 4.694, -13.052], [-1.207, 3.662, -13.04], [2.091, 6.264, -12.963], [2.491, 9.163, -12.923], [-6.654, 7.538, -12.918], [-5.161, 5.704, -12.13], [-3.176, 2.649, -12.127], [-4.752, 8.715, -12.032], [0.594, 7.992, -12.028], [-4.437, 11.634, -11.916], [0.274, 5.067, -11.908], [0.004, 2.087, -11.795], [-1.919, 10.252, -10.975], [-2.248, 6.434, -10.962], [2.096, 6.257, -10.141], [-6.376, 6.218, -9.92], [-1.975, 2.123, -9.916], [-2.088, 8.35, -9.12], [-6.256, 3.889, -8.954], [-2.094, 4.452, -8.948], [-6.261, 8.375, -8.64], [2.089, 8.314, -8.64], [-0.145, 8.376, -7.419], [-4.179, 4.173, -7.453], [-4.031, 8.321, -7.416], [0.104, -0.08, -7.325], [-0.102, 4.252, -7.323], [-4.182, 2.104, -5.931], [-4.165, 6.24, -5.931], [-4.153, 10.367, -5.882], [0.001, 2.086, -5.936], [-0.02, 6.329, -5.883], [2.087, 6.262, -4.428], [-2.087, 2.087, -4.428], [-2.087, 6.262, -4.428], [-2.087, 10.436, -4.428], [-6.262, 6.262, -4.428], [2.087, 8.349, -2.952], [-2.087, 4.174, -2.952], [-2.087, 8.349, -2.952], [-6.262, 4.174, -2.952], [2.087, 4.174, -2.952], [-4.174, 8.349, -1.476], [0.0, 0.0, -1.476], [0.0, 4.174, -1.476], [0.0, 8.349, -1.476], [-4.174, 4.174, -1.476], [-4.174, 10.436, 0.0], [0.0, 2.087, 0.0], [0.0, 6.262, 0.0], [-4.174, 2.087, 0.0], [-4.174, 6.262, 0.0], [-2.087, 6.262, 1.476], [-2.087, 10.436, 1.476], [-6.262, 6.262, 1.476], [2.087, 6.262, 1.476], [-2.087, 2.087, 1.476], [-2.087, 8.349, 2.952], [-6.262, 4.174, 2.952], [2.087, 4.174, 2.952], [2.087, 8.349, 2.952], [-2.087, 4.174, 2.952], [0.0, 4.174, 4.428], [0.0, 8.349, 4.428], [-4.174, 4.174, 4.428], [-4.174, 8.349, 4.428], [0.0, 0.0, 4.428], [-0.004, 6.301, 5.951], [-4.217, 2.045, 5.933], [-4.093, 6.285, 5.877], [-4.166, 10.443, 5.927], [-0.039, 2.058, 5.914], [-6.214, 6.26, 7.226], [2.105, 6.344, 7.398], [-2.135, 2.006, 7.396], [-2.079, 6.382, 7.46], [-2.117, 10.324, 7.45], [2.014, 4.164, 8.671], [-2.15, 4.171, 8.702], [-6.012, 4.17, 8.706], [2.029, 8.336, 9.077], [-2.216, 8.376, 9.151], [-8.102, 4.502, 9.995], [-0.078, 4.21, 10.102], [-4.485, 8.21, 10.408], [-4.061, 4.059, 10.38], [-1.152, 8.721, 11.598], [1.813, 8.078, 11.623], [1.05, 2.232, 11.795], [-2.108, 2.42, 11.912], [1.622, 5.534, 11.999], [-1.436, 5.773, 12.047], [-4.317, 6.077, 12.07], [-3.474, 11.529, 12.177], [-0.211, 3.894, 12.864], [-5.677, 7.766, 12.912], [-0.546, 0.964, 12.994], [-3.109, 4.264, 12.988], [-6.055, 4.834, 13.033], [-2.754, 7.148, 13.458], [0.191, 6.754, 13.466], [3.142, 6.496, 13.495], [0.715, 9.68, 13.464], [-2.273, 10.225, 13.615], [1.078, 2.25, 15.025], [-1.641, 2.634, 15.034], [-4.583, 5.974, 15.064], [1.353, 4.926, 15.058], [-1.631, 5.354, 15.082], [-4.626, 3.228, 15.034], [-3.403, 12.084, 15.133], [-4.068, 8.862, 15.04], [2.013, 8.133, 15.11], [-1.048, 8.48, 15.077], [-2.285, 10.177, 16.619], [-2.721, 7.226, 16.64], [-3.106, 4.31, 17.016], [0.644, 9.768, 16.631], [3.147, 6.385, 16.636], [-5.642, 7.666, 17.012], [-6.049, 4.737, 17.059], [0.214, 6.794, 16.568], [-0.191, 3.896, 17.057], [-0.613, 0.974, 17.018], [-3.839, 8.936, 18.542], [-4.286, 6.045, 18.585], [-4.853, 2.894, 18.526], [-1.0, 8.458, 18.498], [1.587, 5.31, 18.639], [1.045, 2.254, 18.679], [-3.691, 11.699, 18.619], [-1.322, 5.712, 18.609], [-1.924, 2.561, 18.632], [1.756, 8.019, 18.594], [-2.272, 10.129, 20.344], [-2.686, 7.24, 20.367], [-3.119, 4.316, 20.134], [0.622, 9.748, 20.385], [3.174, 6.397, 20.572], [-5.596, 7.646, 20.329], [-6.035, 4.688, 20.129], [0.207, 6.848, 20.578], [-0.206, 3.91, 20.372], [-0.615, 0.966, 20.412], [-3.837, 8.788, 22.149], [-4.371, 5.816, 22.114], [-4.766, 3.112, 22.189], [-1.049, 8.66, 22.225], [1.478, 5.104, 22.057], [1.147, 2.115, 22.04], [-3.32, 11.77, 22.149], [-1.616, 5.626, 22.14], [-2.013, 2.734, 22.094], [1.894, 8.153, 22.119], [-2.27, 10.156, 24.165], [-2.69, 7.23, 24.08], [-3.1, 4.3, 24.161], [0.677, 9.732, 24.067], [3.164, 6.389, 23.662], [-5.617, 7.634, 23.718], [-6.039, 4.733, 24.114], [0.23, 6.809, 23.684], [-0.189, 3.877, 23.635], [-0.587, 0.979, 23.693]]}, "structure_relaxed_in_r2scan": {"lattice_angstrom": [[4.174, 8.349, 0.0], [-8.349, 4.174, 0.0], [1.329, 3.1, 40.63]], "species": ["Ta", "Ta", "Ta", "Ta", "Ta", "Ta", "Ta", "Ta", "Ta", "Ta", "Ru", "Ru", "Ru", "Ru", "Ru", "Ru", "Ru", "Ru", "Ru", "Ru", "P", "P", "P", "P", "P", "P", "P", "In", "In", "In", "In", "In", "P", "P", "P", "P", "P", "In", "In", "In", "In", "In", "P", "P", "P", "P", "P", "In", "In", "In", "In", "In", "P", "P", "P", "P", "P", "In", "In", "In", "In", "In", "P", "P", "P", "P", "P", "In", "In", "In", "In", "In", "P", "P", "P", "P", "P", "In", "In", "In", "In", "In", "P", "P", "P", "P", "P", "In", "In", "In", "In", "In", "P", "P", "P", "P", "P", "In", "In", "In", "In", "In", "Ta", "P", "P", "P", "P", "P", "P", "Ru", "Ru", "Ru", "Ru", "Ru", "Ru", "Ru", "Ru", "Ru", "Ru", "Ta", "Ta", "Ta", "Ta", "Ta", "Ta", "Ta", "Ta", "Ta", "Ta", "Ru", "Ru", "Ru", "Ru", "Ru", "Ru", "Ru", "Ru", "Ru", "Ru", "Ta", "Ta", "Ta", "Ta", "Ta", "Ta", "Ta", "Ta", "Ta", "Ta", "Ru", "Ru", "Ru", "Ru", "Ru", "Ru", "Ru", "Ru", "Ru", "Ru", "Ta", "Ta", "Ta", "Ta", "Ta", "Ta", "Ta", "Ta", "Ta", "Ta", "Ru", "Ru", "Ru", "Ru", "Ru", "Ru", "Ru", "Ru", "Ru", "Ru"], "cartesian_positions_angstrom": [[-2.335, 5.316, -15.112], [-5.874, 2.965, -15.07], [-2.082, 8.283, -15.054], [-2.821, 2.32, -15.125], [-5.494, 5.998, -15.073], [-5.168, 8.876, -14.997], [0.839, 7.737, -15.028], [3.593, 7.625, -15.036], [0.464, 4.966, -15.058], [-0.047, 2.225, -15.018], [-4.122, 4.167, -13.558], [-3.753, 7.073, -13.338], [-0.417, 9.604, -13.34], [-3.384, 10.083, -13.359], [-0.826, 6.593, -13.196], [-7.165, 4.696, -13.289], [-1.206, 3.653, -13.091], [2.084, 6.249, -12.944], [2.464, 9.147, -12.985], [-6.644, 7.515, -12.94], [-5.223, 5.63, -12.188], [-3.158, 2.666, -12.158], [-4.76, 8.706, -12.042], [0.607, 7.987, -12.034], [-4.403, 11.681, -11.981], [0.28, 4.998, -11.916], [0.016, 2.025, -11.88], [-1.943, 10.217, -10.96], [-2.299, 6.441, -10.874], [2.147, 6.244, -10.174], [-6.377, 6.255, -9.993], [-1.959, 2.103, -9.978], [-2.1, 8.362, -9.052], [-6.266, 3.918, -8.997], [-2.093, 4.421, -8.958], [-6.269, 8.375, -8.643], [2.103, 8.308, -8.668], [-0.117, 8.373, -7.41], [-4.188, 4.165, -7.477], [-4.056, 8.324, -7.385], [0.112, -0.072, -7.344], [-0.105, 4.247, -7.325], [-4.181, 2.111, -5.924], [-4.169, 6.224, -5.922], [-4.158, 10.388, -5.872], [-0.001, 2.082, -5.926], [-0.019, 6.321, -5.874], [2.087, 6.262, -4.428], [-2.087, 2.087, -4.428], [-2.087, 6.262, -4.428], [-2.087, 10.436, -4.428], [-6.262, 6.262, -4.428], [2.087, 8.349, -2.952], [-2.087, 4.174, -2.952], [-2.087, 8.349, -2.952], [-6.262, 4.174, -2.952], [2.087, 4.174, -2.952], [-4.174, 8.349, -1.476], [0.0, 0.0, -1.476], [0.0, 4.174, -1.476], [0.0, 8.349, -1.476], [-4.174, 4.174, -1.476], [-4.174, 10.436, 0.0], [0.0, 2.087, 0.0], [0.0, 6.262, 0.0], [-4.174, 2.087, 0.0], [-4.174, 6.262, 0.0], [-2.087, 6.262, 1.476], [-2.087, 10.436, 1.476], [-6.262, 6.262, 1.476], [2.087, 6.262, 1.476], [-2.087, 2.087, 1.476], [-2.087, 8.349, 2.952], [-6.262, 4.174, 2.952], [2.087, 4.174, 2.952], [2.087, 8.349, 2.952], [-2.087, 4.174, 2.952], [0.0, 4.174, 4.428], [0.0, 8.349, 4.428], [-4.174, 4.174, 4.428], [-4.174, 8.349, 4.428], [0.0, 0.0, 4.428], [0.035, 6.295, 5.93], [-4.22, 2.051, 5.908], [-4.086, 6.286, 5.874], [-4.186, 10.441, 5.924], [-0.025, 2.06, 5.914], [-6.195, 6.292, 7.252], [2.108, 6.311, 7.452], [-2.143, 2.008, 7.377], [-2.042, 6.407, 7.431], [-2.122, 10.316, 7.421], [2.059, 4.139, 8.785], [-2.136, 4.188, 8.662], [-6.036, 4.165, 8.692], [1.992, 8.364, 9.074], [-2.209, 8.39, 9.132], [-8.114, 4.491, 9.99], [-0.112, 4.155, 10.132], [-4.405, 8.197, 10.549], [-4.047, 4.125, 10.331], [-1.17, 8.833, 11.544], [1.882, 8.141, 11.658], [0.836, 2.184, 11.92], [-2.189, 2.429, 12.006], [1.528, 5.529, 12.01], [-1.56, 5.772, 12.025], [-4.576, 6.012, 12.065], [-3.73, 11.62, 12.252], [-0.381, 3.909, 12.907], [-5.849, 7.77, 12.978], [-0.706, 1.019, 13.346], [-3.272, 4.294, 12.987], [-6.253, 4.796, 13.097], [-2.929, 7.273, 13.11], [0.064, 6.845, 13.33], [2.954, 6.495, 13.569], [0.544, 9.71, 13.477], [-2.456, 10.2, 13.6], [1.092, 2.317, 15.042], [-1.88, 2.851, 15.057], [-4.534, 6.017, 15.082], [1.135, 5.064, 15.085], [-1.817, 5.586, 15.01], [-4.814, 3.283, 15.066], [-3.556, 11.928, 15.205], [-4.204, 8.754, 15.103], [1.743, 8.141, 15.16], [-1.282, 8.481, 15.132], [-2.431, 10.195, 16.798], [-2.844, 7.283, 16.964], [-3.235, 4.346, 16.989], [0.484, 9.82, 16.642], [2.984, 6.411, 16.638], [-5.824, 7.709, 16.984], [-6.195, 4.773, 16.97], [0.041, 6.847, 16.677], [-0.35, 3.944, 16.957], [-0.738, 1.055, 16.681], [-4.091, 9.045, 18.531], [-4.521, 6.034, 18.556], [-4.956, 3.015, 18.532], [-0.936, 8.476, 18.568], [1.368, 5.44, 18.616], [0.814, 2.3, 18.622], [-3.924, 11.926, 18.576], [-1.516, 5.578, 18.616], [-2.068, 2.443, 18.614], [1.749, 8.11, 18.622], [-2.429, 10.201, 20.167], [-2.834, 7.309, 20.101], [-3.268, 4.341, 20.137], [0.476, 9.794, 20.54], [3.013, 6.434, 20.542], [-5.776, 7.723, 20.138], [-6.201, 4.75, 20.114], [0.045, 6.863, 20.56], [-0.35, 3.936, 20.366], [-0.733, 1.009, 20.569], [-4.09, 8.752, 22.084], [-4.513, 6.031, 22.049], [-4.941, 3.311, 22.075], [-1.316, 8.64, 22.081], [1.344, 5.093, 22.06], [1.143, 2.165, 22.078], [-3.536, 11.753, 22.108], [-1.83, 5.694, 22.065], [-2.031, 2.776, 22.075], [1.745, 8.11, 22.127], [-2.418, 10.197, 23.998], [-2.835, 7.287, 24.037], [-3.281, 4.343, 23.999], [0.484, 9.797, 23.726], [3.014, 6.43, 23.726], [-5.78, 7.707, 23.982], [-6.203, 4.768, 24.052], [0.052, 6.827, 23.674], [-0.344, 3.924, 23.685], [-0.73, 1.026, 23.674]]}}], "notes_on_the_results": {"notes": ["in cells 1, 2, 3 and 4 the two interfaces together are rich in the semiconductor's anions, as the search could choose among a face's endings and add atoms; a real contact with fewer to draw on could have another barrier", "at electron barriers under 0.09 eV the Fermi level is inside r²SCAN's own conduction band, whose electrons may hold the barrier up", "the search could add or remove atoms at the chemical potentials given, as if from a reservoir, and the interface energy includes what that gained; had the two crystals been their only source, with pure elements left over, the same cells would give 0.78 J/m², or less if those elements reacted in turn", "the learned potential has this contact's own cell up to 4% from r²SCAN's, so its choice of cells, and the strain energy that the interface energy rests on, are less sure"]}, "run_times": ["structure search with the learned potential PET-MAD, 7 runs (101 to 194 atoms): 462 to 1,051 s each on 16 vCPUs (AMD EPYC).", "r²SCAN relaxation in our DFT code, 4 runs (128 to 194 atoms): 222 to 3,489 s each on 16 vCPUs (Intel Xeon).", "r²SCAN single point in our DFT code (140 atoms): 1,784 s on 16 vCPUs (Intel Xeon).", "r²SCAN single point in our DFT code (128 atoms): 268 s on 16 vCPUs (Intel Xeon).", "r²SCAN single point in our DFT code, 2 runs (179 to 194 atoms): 129 to 201 s each on 60 vCPUs (AMD EPYC)."]}